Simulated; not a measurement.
{"formula": "TiNiSn", "space_group": "F-43m", "property": "relaxed structure and ground state", "method": {"name": "vdW-DF-cx", "program": "VASP 6.6.1", "in_general": "The crystal is relaxed with density functional theory in VASP, a plane-wave PAW code, using vdW-DF-cx, a nonlocal van der Waals functional, with spin. DFT starts from a learned potential's guess (PET-MAD or PET-OMat) where that lies near the starting structure, and from the starting structure too where the guess goes far. A few collinear magnetic orders are tried wherever a moment survives, and the relaxation keeps the starting symmetry unless such an order lowers it. All this is at 0 K, for perfectly ordered crystals, without zero-point energy, spin–orbit coupling or a Hubbard U. VASP gives the energies, forces and stresses, and our own optimiser moves the atoms and the cell, with the stress corrected for the finite cutoff."}, "values": {"volume_Å3_per_atom": 16.94, "density_g_per_cm3": 7.36, "formation_energy_eV_per_atom": -0.566, "band_gap_eV": 0.46, "least_direct_gap_eV": 1.2, "magnetic_order": "none"}, "structure": {"cell": {"a": 5.88}, "sites": [["Ti", "4a", 0, 0, 0], ["Ni", "4c", 0.25, 0.25, 0.25], ["Sn", "4b", 0.5, 0.5, 0.5]], "relaxed_in": "vdW-DF-cx", "starting_structure": "a calculated one from the Materials Project", "before_relaxation": {"space_group": "F-43m", "cell": {"a": 5.907}, "sites": [["Ti", "4a", 0, 0, 0], ["Ni", "4c", 0.25, 0.25, 0.25], ["Sn", "4b", 0.5, 0.5, 0.5]]}}, "notes_on_the_results": {"notes": ["Relaxed TiNiSn: space group F-43m, 3 atoms in the primitive cell, 16.94 Å³ per atom, 7.36 g/cm³", "Neighbours: Ti has 4 Ni at 2.55 Å and 6 Sn at 2.94 Å. Ni has 4 Sn at 2.55 Å and 4 Ti at 2.55 Å. Sn has 4 Ni at 2.55 Å and 6 Ti at 2.94 Å.", "Formation energy: −0.566 eV per atom, from ω-Ti (space group P6/mmm; vdW-DF-cx puts this form 14 meV per atom lower than hcp Ti), ferromagnetic fcc Ni (space group Fm-3m) and white Sn (space group I4_1/amd; vdW-DF-cx puts this form 56 meV per atom lower than grey Sn).", "Magnetism: no moments survive from a start with parallel spins.", "Band gap (vdW-DF-cx): 0.46 eV, indirect, from Γ to X. The least direct gap is 1.20 eV, at X."]}, "run_times": {"this_calculation": ["VASP, vdW-DF-cx single point, 3 runs (3 atoms): from 27 s (5×5×5 k-mesh, spin-polarised, light settings) to 36 s (8×8×8 k-mesh) on 16 vCPUs, summing to 90 s.", "The learned potential PET-OMat, finite-difference Hessian to precondition DFT's relaxation (3 atoms): 11 s on 4 vCPUs (AMD EPYC).", "VASP, vdW-DF-cx relaxation (3 atoms, 6×6×6 k-mesh, 3 steps): 62 s on 16 vCPUs (AMD EPYC).", "VASP, vdW-DF-cx single point with band energies (3 atoms, 7×7×7 k-mesh, bands at 133 k-points): 78 s on 16 vCPUs (AMD EPYC).", "Together these used 62 vCPU-minutes."]}}